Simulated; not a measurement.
{"formula": "Pt3Ag4", "space_group": "C2/m", "property": "electric field gradients and quadrupole couplings", "method": {"name": "r²SCAN", "program": "dft", "known_error": "These runs use's own PAW data, which differ from the ground state's."}, "notes": ["The gradients are for atoms at rest. Vzz is the tensor's principal value of largest size. A site's number counts its element's sites in the structure's order.", "Spin–orbit coupling is left out, which can move the gradients at and beside Pt. In our tests it moved some heavy elements' by next to nothing, and Bi's in Bi₂Se₃ by over half."], "caution": "Some of these results are doubtful; see the notes after them.", "structure": {"cell": {"a": 12.488, "b": 2.805, "c": 6.96, "beta": 110.84}, "sites": [["Pt", "2a", 0, 0, 0], ["Pt", "4i", 0.4306, 0, 0.2715], ["Ag", "4i", 0.1403, 0, 0.4386], ["Ag", "4i", 0.2845, 0, 0.8519]], "relaxed_in": "r²SCAN", "starting_structure": "a calculated one from the Alexandria database"}, "values": {"sites": {"Pt1": {"Vzz_1e21_V_per_m2": 3.94, "asymmetry": 0.95, "Vzz_axis": "along b (towards a neighbouring Pt)"}, "Pt2": {"Vzz_1e21_V_per_m2": -2.19, "asymmetry": 0.98}, "Ag1": {"Vzz_1e21_V_per_m2": -1.57, "asymmetry": 0.66}, "Ag2": {"Vzz_1e21_V_per_m2": -5.36, "asymmetry": 0.26}}}, "ground_state": {"method": "r²SCAN", "program": "dft", "energy_above_hull_meV_per_atom": 30, "magnetic_order": "none"}, "notes_on_the_results": {"notes": ["At Pt1, a coarser mesh of k-points changes the gradient by 16%.", "At Pt2, a coarser mesh of k-points changes the gradient by 14%.", "By Löwdin's projections in the DFT code, Pt1's d orbitals hold 9.08 electrons, and dxy + dx²−y² − (dxz + dyz)/2 − dz² is +0.15, with z along the axis of Vzz; Pt2's d orbitals hold 9.16 electrons, and dxy + dx²−y² − (dxz + dyz)/2 − dz² is −0.19, with z along the axis of Vzz. These counts move charge from anions to cations, so they compare only between sites with like neighbours, and to about 0.03 electron. A positive imbalance makes Vzz more positive, but uneven p orbitals, which aren't counted, often outweigh it.", "The gradient at Pt1 and Pt2 is what is left of large parts that cancel.", "At Ag1 and Ag2, a coarser mesh of k-points may change the gradient by up to a quarter, or by 0.04 × 10²¹ V/m² where it is small.", "We haven't compared a gradient at Pt1 and Pt2 with measurement, so the known error doesn't cover it.", "Where the asymmetry is near 1, Vzz's sign and axis say little."]}, "run_times": {"this_property": ["r²SCAN single point with electric field gradients (7 atoms, 3,600 k-points): 2.7 min on 16 vCPUs (Intel Xeon).", "r²SCAN single point with electric field gradients on a coarser k-mesh as a check (7 atoms, 1,728 k-points): 1.8 min on 4 vCPUs (Intel Xeon).", "r²SCAN single point (7 atoms, 875 k-points): 14 s on 16 vCPUs (AMD EPYC).", "Together these used 55 vCPU-minutes."]}}